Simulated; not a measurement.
{"formula": "C14H9CuNO5", "space_group": "P2_1", "property": "surface energy and band edges", "of": {"face": "(1 0 -1)", "termination": "CuO2H2, with C2H at 0.48 Å beneath it as cut"}, "method": {"name": "r²SCAN+rVV10 on a slab, with HSE06 for the band edges that are marked so", "program": "dft", "known_error": "Magnets with a gap are untested, and on ten faces of other crystals ionisation energies were on average 0.8 eV too low in r²SCAN and 0.4 eV off in HSE06, and up to 1.7 and 1.1 too low."}, "notes": ["The slab was started in the crystal's magnetic order, and no other was tried at the face.", "The band edges are the crystal's own, and leave out the face's states in the gap.", "Layers, chains or molecules can stay where the learned potential left them, with forces under the limit, so the outer atoms' moves are unsure.", "The moments are sizes, for each element's outermost atoms, however deep those lie. Each is within a sphere whose radius is about 0.4 of its atom's shortest bond, so a change in that bond at the face changes the value by that alone.", "The cut breaks 2.6 Cu–O (1.98 Å) bonds per nm², besides 2.6 Cu–O (2.65 Å) contacts, for the two new faces together.", "The slab's atoms weren't shaken in DFT, so any distortion that orders the orbitals at the face may have been missed. In our tests with a U on six faces whose ions have a choice of orbitals, shaking lowered two surface energies, by 12 and 23%.", "The slab is bare and stoichiometric. A learned potential (PET-OMat) chose its cut and starting positions, from which r²SCAN+rVV10 relaxed it, with its middle held. A reconstruction may have been missed.", "The remaining notes are on the crystal's structure and ground state.", "r²SCAN binds monovalent Cu in oxides too weakly against divalent Cu and the metal, by about 0.1 eV for each Cu atom in our test against measurement. So it makes Cu₂O unstable against CuO and Cu, though the real one is stable.", "Without a U, the gap in r²SCAN+rVV10 of a compound with moments on an open d shell can be several times too narrow.", "r²SCAN+rVV10 can choose the wrong magnetic order, or give one to a crystal that really has none."], "caution": "The crystal's structure or ground state is in some doubt; see the notes after the results.", "values": {"surface_energy_J_per_m2": 0.36, "ionisation_energy_eV": 5.96, "electron_affinity_eV": 4.04, "ionisation_energy_hse06_eV": 7.0, "electron_affinity_hse06_eV": 3.17, "gap_at_face_eV": 1.14, "empty_surface_states_below_conduction_bottom_eV": 0.78, "tensile_surface_stress_averaged_over_directions_N_per_m": 0.2, "outer_atoms_move_out_from_slab_middle_A": {"H": {"least": 0.01, "greatest": 0.33}, "O": 0.05, "Cu": -0.17}, "moment_within_spheres_of_topmost_atoms_μB": {"Cu": 0.61}, "their_moment_within_spheres_in_the_crystal_μB": {"Cu": 0.69}}, "structure": {"cell": {"a": 8.053, "b": 5.285, "c": 13.422, "beta": 98.33}, "sites": [["N", "2a", 0.0916, 0.0047, 0.2306], ["H", "2a", -0.0179, 0.7266, 0.3062], ["H", "2a", 0.0454, 0.5309, 0.0346], ["H", "2a", 0.0561, 0.2339, 0.4104], ["H", "2a", 0.1425, 0.5993, 0.7348], ["H", "2a", 0.1772, 0.9656, 0.8537], ["H", "2a", 0.1735, 0.3325, 0.5845], ["H", "2a", 0.1836, 0.6502, 0.2764], ["H", "2a", 0.3402, 0.5432, 0.4305], ["H", "2a", 0.4446, 0.6349, 0.6103], ["Cu", "2a", 0.4519, 0.4124, 0.8669], ["C", "2a", 0.047, 0.6523, 0.7801], ["C", "2a", 0.0657, 0.8495, 0.847], ["C", "2a", 0.0578, 0.3844, 0.0916], ["C", "2a", 0.1089, 0.7982, 0.3046], ["C", "2a", 0.1419, 0.1005, 0.4526], ["C", "2a", 0.188, 0.8775, 0.4085], ["C", "2a", 0.1965, 0.2281, 0.098], ["C", "2a", 0.2055, 0.1556, 0.5517], ["C", "2a", 0.2213, 0.0372, 0.1736], ["C", "2a", 0.3009, 0.7142, 0.4651], ["C", "2a", 0.312, 0.987, 0.6099], ["C", "2a", 0.3092, 0.2459, 0.0205], ["C", "2a", 0.3605, 0.7655, 0.5654], ["C", "2a", 0.3749, 0.0434, 0.7187], ["O", "2a", 0.263, 0.388, 0.9455], ["O", "2a", 0.3302, 0.2624, 0.7487], ["O", "2a", 0.3447, 0.8911, 0.1932], ["O", "2a", 0.4411, 0.1152, 0.0247], ["O", "2a", 0.4587, 0.8853, 0.772]], "relaxed_in": "r²SCAN+rVV10", "starting_structure": "a measured one from the Crystallography Open Database", "slab": {"atoms": 180, "thickness_A": 21.9, "surface_cell": {"a": 5.28, "b": 14.62, "gamma": 90.0}}}, "ground_state": {"method": "r²SCAN+rVV10", "program": "dft", "energy_above_hull_meV_per_atom": 222, "magnetic_order": "ferromagnetic", "kind_of_order_is_decided_in_this_method": false}, "notes_on_the_results": {"notes": ["The remaining notes are on the crystal's structure and ground state.", "The magnetic order is undecided, since the lowest states are too close to rank with confidence."]}, "run_times": {"this_property": ["The learned potential PET-OMat, first guess at the structure, which DFT may not use (60 atoms): 46 s on 4 vCPUs (AMD EPYC).", "The learned potential PET-OMat, screening and relaxations of candidate slabs, 8 runs: from 10 s (at most 96 atoms) to 21 min (at most 200 atoms, 11 faces) on 16 vCPUs (AMD EPYC), summing to 49 min.", "r²SCAN+rVV10 relaxation in a fixed cell, 4 runs (8 k-points, spin-polarised, cell with vacuum): from 2.3 min (120 atoms, 9 steps) to 3.6 min (120 atoms, 16 steps) on 16 vCPUs (AMD EPYC), summing to 13 min.", "r²SCAN+rVV10 single point, 18 runs (spin-polarised): from 19 s (60 atoms, 30 k-points) to 15 min (180 atoms, 35 k-points, cell with vacuum) on 16 vCPUs (AMD EPYC), summing to 66 min.", "r²SCAN+rVV10 single point, 2 runs (300 atoms, 30 k-points, spin-polarised, cell with vacuum): 33 to 38 min each on 32 vCPUs (Intel Xeon).", "r²SCAN+rVV10 single point with band energies, 3 runs (spin-polarised): from 21 s (60 atoms, 18 k-points, bands at 1 k-point) to 4.4 min (180 atoms, 8 k-points, bands at 18 k-points, cell with vacuum) on 16 vCPUs (AMD EPYC), summing to 8.9 min.", "HSE06 single point with band energies (60 atoms, 18 k-points, bands at 3 k-points, spin-polarised): 76 s on 32 vCPUs (AMD EPYC).", "HSE06 single point, 2 runs (120 atoms, 3 k-points, spin-polarised, cell with vacuum): 3.0 to 3.1 min each on 16 vCPUs (AMD EPYC).", "Together these used 77 vCPU-hours.", "These runs were for 6 cuts of its faces together."]}}